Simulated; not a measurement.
{"formula": "AuSb2Xe2F12", "space_group": "P-1", "property": "orbital make-up of the electronic states", "method": {"name": "r²SCAN+rVV10, with Löwdin's projections of the states", "program": "our DFT code", "known_error": "In our tests on 61 crystals, our DFT code and VASP agreed within 0.05 eV on a centre and 1 point on a share nine times in ten, but another choice of orbitals often changes a share by 10 to 60% of itself, and typically moves a centre by 0.1 eV, or by 0.3 for an early metal's d and 0.7 for a metal's p."}, "notes": ["Our DFT code projects the states on free atoms' orbitals, made orthogonal by Löwdin's method, and our own script averages over energy, so counts and shares are approximate.", "A shell's centre is the mean energy of the middle 80% of its filled states, over all its element's atoms, and its marks are the means around their 10% and 90% points. Its count includes its share of the bonds, so a formally empty shell has one too.", "What a shell has below the lowest energy that is counted, as in the 2s bands of N, O and F, is left out, so its count can be short.", "Energies are from the valence-band top, and states are counted down to −12 eV, or −17 for Sb 5s. A shell may have gaps between its marks, so its centre is a mean and needn't be a level. Weight in a distant band can pull a mark far out, and the centre too.", "The shares of the highest filled and the lowest empty state are means over any states that are degenerate with them. Those within 0.3 eV can differ, since a flatter band nearby can outweigh that state.", "The rest of the states lies in shells that aren't named, such as most elements' outer s, or in no orbital, as between the atoms. Most metals' empty p shells aren't projected on, so their neighbours' counts and shares take in part of that weight.", "These states are calculated without spin–orbit coupling, which would split Au 5d, Sb 5p and Xe 5p.", "The remaining notes are on the crystal's structure and ground state.", "Without a U, the gap in r²SCAN+rVV10 of a compound with moments on an open d shell can be several times too narrow.", "r²SCAN+rVV10 can choose the wrong magnetic order, or give one to a crystal that really has none."], "caution": "The crystal's structure or ground state is in some doubt; see the notes after the results.", "values": {"filled_shells": {"Au 5d": {"electrons_per_atom": 9.3, "centre_eV": -2.42, "lower_mark_eV": -4.8, "upper_mark_eV": -0.9}, "Sb 5s": {"electrons_per_atom": 0.6, "centre_eV": -8.45, "lower_mark_eV": -8.6, "upper_mark_eV": -7.7}, "Sb 5p": {"electrons_per_atom": 0.8, "centre_eV": -5.11, "lower_mark_eV": -6.0, "upper_mark_eV": -3.3}, "Xe 5p": {"electrons_per_atom": 5.6, "centre_eV": -1.62, "lower_mark_eV": -4.0, "upper_mark_eV": -0.7}, "F 2p": {"electrons_per_atom": 5.6, "centre_eV": -3.21, "lower_mark_eV": -5.7, "upper_mark_eV": -2.0}}, "shares_within_0.3_eV_of_the_valence_band_top_percent": {"Au 5d": 38, "Xe 5p": 37, "F 2p": 21, "the rest": 3}, "shares_within_0.3_eV_of_the_conduction_band_bottom_percent": {"Au 5d": 51, "Xe 5p": 29, "F 2p": 16, "Sb 5s": 1, "the rest": 3}, "shares_of_the_highest_filled_state_percent": {"Au 5d": 38, "Xe 5p": 37, "F 2p": 21, "the rest": 3}, "shares_of_the_lowest_empty_state_percent": {"Au 5d": 52, "Xe 5p": 29, "F 2p": 16, "Sb 5s": 1, "the rest": 3}}, "structure": {"cell": {"a": 5.111, "b": 7.622, "c": 7.81, "alpha": 93.03, "beta": 89.8, "gamma": 100.1}, "sites": [["Au", "1a", 0, 0, 0], ["Sb", "2i", 0.4495, 0.6965, 0.7503], ["Xe", "2i", 0.0561, 0.7994, 0.2724], ["F", "2i", 0.1405, 0.6531, 0.8851], ["F", "2i", 0.2215, 0.2347, 0.3573], ["F", "2i", 0.277, 0.5844, 0.5517], ["F", "2i", 0.3776, 0.1726, 0.0385], ["F", "2i", 0.3584, 0.9189, 0.7014], ["F", "2i", 0.4493, 0.5132, 0.1804]], "relaxed_in": "r²SCAN+rVV10", "starting_structure": "a calculated one from the Materials Project"}, "ground_state": {"method": "r²SCAN+rVV10", "program": "our DFT code", "energy_above_hull_meV_per_atom": 0, "magnetic_order": "antiferromagnetic"}, "notes_on_the_results": {"notes": ["The remaining notes are on the crystal's structure and ground state.", "The crystal's relaxation moved far from the starting structure."]}, "run_times": {"this_property": ["Our DFT code, r²SCAN+rVV10 single point with density of states (34 atoms, 4×4×4 k-mesh, 392-point k-mesh for the density of states, spin-polarised): 9.1 min on 16 vCPUs (Intel Xeon)."]}}